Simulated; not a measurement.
{"formula": "TlPbIn2Br6", "space_group": "R3", "property": "magnetic ground state among collinear orders", "method": {"name": "r²SCAN+rVV10", "program": "dft", "known_error": "On oxides and halides that come out as metals without a U in our tests, it told rightly whether a magnet has a net moment or is an antiferromagnet in 25 of 44, and gave moments to 32 of 38 that have no magnetic order. Its competing phases and elements may have used any of our builds. Put on one zero, their energies agreed within 0.13 meV per atom in nine of ten, but about one magnetic run in fifty ended in another state."}, "notes": ["The moments are spins alone, and a site's is that within a sphere whose radius is about 0.4 of its atom's shortest bond.", "A label such as In2 counts that element's sites, in the structure's order.", "The values with spin–orbit coupling rest on a further run, with no atom moved and the spins started along c. All the others leave it out.", "Without a U, r²SCAN+rVV10 can turn an insulating oxide or halide with moments into a metal.", "r²SCAN+rVV10 can give a metal moments that are too large, or that the real one lacks, and can choose the wrong order."], "caution": "Some of these results are doubtful; see the notes after them.", "values": {"magnetic_order": "antiferromagnetic", "kind_of_order_is_decided_in_this_method": true, "net_moment_μB_per_formula_unit": 0.0, "site_moments_μB": {"In2": [0.24, -0.24], "Br1": [0.04, -0.04], "Br2": [0.05, -0.05]}, "with_spin_orbit": {"sizes_of_spin_moments_μB": {"In": {"from": 0.0, "to": 0.22}}}, "without_it_on_the_same_k_points": {"sizes_of_spin_moments_μB": {"In": {"from": 0.0, "to": 0.23}}}, "list_of_orders": [{"order": "the ground state's order (spins opposed in 2/3 of the In2–In2 pairs at 7.54 Å and 1/3 at 8.54 Å)", "energy_meV_per_magnetic_atom": -8.7}, {"order": "spins opposed in 2/3 of the In2–In2 pairs at 7.54 Å and 2/3 at 8.54 Å", "energy_meV_per_magnetic_atom": -5.8}, {"order": "no moments", "energy_meV_per_magnetic_atom": 0}]}, "structure": {"cell": {"a": 7.541, "c": 22.195}, "sites": [["Tl", "3a", 0, 0, 0], ["Pb", "3a", 0, 0, 0.4882], ["In", "3a", 0, 0, 0.3011], ["In", "3a", 0, 0, 0.8106], ["Br", "9b", 0.0025, 0.3128, 0.8907], ["Br", "9b", -0.0025, 0.6171, 0.0686]], "relaxed_in": "r²SCAN+rVV10", "starting_structure": "a calculated one from the Alexandria database"}, "ground_state": {"method": "r²SCAN+rVV10", "program": "dft", "energy_above_hull_meV_per_atom": 113}, "notes_on_the_results": {"notes": ["By their coarse meshes of k-points, the list's energies can be several meV off.", "Spins are opposed in 2/3 of the In2–In2 pairs at 7.54 Å and in 1/3 at 8.58 Å. The spins form alternating (101) layers, 6.3 Å apart.", "This is the lowest state found from five collinear starts. The list's distances and energies, per magnetic atom, are from rougher runs with fewer k-points, on the structure relaxed from parallel spins. With the two compared states relaxed and with the full k-points, this state lies 8.3 meV per magnetic atom below the state without moments. The atoms that count as magnetic here are half of the In.", "In its magnetic order, a distortion strains the crystal by up to 0.8% and shifts atoms by up to 0.05 Å, which is averaged out in the structure that is given."]}}